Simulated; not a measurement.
{"formula": "La4Zn", "space_group": "I4/mmm", "property": "magnetic moments under pressure", "method": {"name": "r²SCAN, from cells of slightly less and more volume with the shape and atoms relaxed, at 0 K", "program": "dft", "known_error": "In our tests of r²SCAN on three strongly magnetic metals, the net moment's fall with pressure was within 12% of the measured one in two of them, but three times too small in YFe₂, and in 29 crystals whose d ln m/d ln V was 1 or more, another meta-GGA found no magnetic order in half, and typically differed by a factor of two in the rest."}, "notes": ["The remaining notes are on the crystal's structure and ground state.", "r²SCAN can give a metal moments that are too large, or that the real one lacks, and can choose the wrong order."], "structure": {"cell": {"a": 3.829, "c": 23.003}, "sites": [["La", "4e", 0, 0, 0.1936], ["La", "4e", 0, 0, 0.4231], ["Zn", "2a", 0, 0, 0]], "relaxed_in": "r²SCAN", "starting_structure": "a calculated one from the Alexandria database"}, "values": {"log_moment_slope_with_log_volume": 1.34, "hydrostatic_bulk_modulus_GPa": 31.6}, "ground_state": {"method": "r²SCAN", "program": "dft", "energy_above_hull_meV_per_atom": 0, "magnetic_order": "ferromagnetic"}, "notes_on_the_results": {"notes": ["With 2% less and more volume (steps of 0.02 in ln V), and the shape and atoms relaxed, in the same magnetic order, the pressure changes by +0.65 and −0.62 GPa, which is a bulk modulus of 31.6 GPa. Each 1% of volume changes a by 0.33% and c by 0.34%.", "The integral of the spin density's size, which is 0.63 μB per atom, changes by −2.78% when squeezed and by +2.56% when stretched, so d ln m/d ln V is 1.34. The net moment changes by −0.027 and +0.025 μB per formula unit."]}, "run_times": {"this_property": ["r²SCAN relaxation in a fixed cell, 5 runs (5 atoms, 675 k-points, spin-polarised): from 17 s (1 step) to 30 s (3 steps) on 16 vCPUs (AMD EPYC), summing to 2.0 min."]}}